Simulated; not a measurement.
{"formula": "Ca2GdO3", "space_group": "P-3m1", "property": "band gap", "method": {"name": "HSE06, without phonons or spin–orbit coupling", "program": "dft", "known_error": "In our tests HSE06 left no gap in two magnets that are measured to have one of about 1 eV or more."}, "notes": ["The calculation keeps the crystal's symmetry, so it could miss a gap that needs orbitals or charges to order, or atoms to pair.", "The remaining notes are on the crystal's structure and ground state.", "Without a U, r²SCAN can turn an insulating oxide or halide with moments into a metal.", "r²SCAN can choose the wrong magnetic order in a metal."], "caution": "The crystal's structure or ground state is in some doubt; see the notes after the results.", "values": {"band_gap_eV": 0.0}, "structure": {"cell": {"a": 3.387, "c": 8.444}, "sites": [["Ca", "2d", "1/3", "2/3", 0.3371], ["Gd", "1a", 0, 0, 0], ["O", "1b", 0, 0, 0.5], ["O", "2d", "1/3", "2/3", 0.8279]], "relaxed_in": "r²SCAN", "starting_structure": "a calculated one from the Open Quantum Materials Database"}, "ground_state": {"method": "r²SCAN", "program": "dft", "energy_above_hull_meV_per_atom": 73, "band_gap_eV": 0.0, "magnetic_order": "antiferromagnetic"}, "notes_on_the_results": {"notes": ["The remaining notes are on the crystal's structure and ground state.", "A non-collinear magnetic order, of which none was calculated, is likely to be lower.", "In its magnetic order, a distortion shifts atoms by up to 0.01 Å, which is averaged out in the structure that is given."]}, "run_times": {"this_property": ["HSE06 single point with band energies (24 atoms, 54 k-points, bands at 9 k-points, spin-polarised): 10 min on 16 vCPUs (AMD EPYC).", "HSE06 single point with band energies (24 atoms, 54 k-points, bands at 9 k-points, spin-polarised): 8.5 min on 32 vCPUs (AMD EPYC).", "PBEsol+U single point, 2 runs (24 atoms, 8 k-points, spin-polarised): 7 s each on 4 vCPUs (AMD EPYC).", "PBEsol+U search for the lowest filling of the orbitals (24 atoms, 8 k-points, spin-polarised, light settings): 30 s on 4 vCPUs (AMD EPYC).", "Together these used 7.3 vCPU-hours."]}}